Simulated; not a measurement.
{"material": "amorphous Ge₂₉Sb₁₈Se₅₃", "nominal_atomic_percent": {"Ge": 29.0, "Sb": 18.0, "Se": 53.0}, "how_its_cells_were_made": "A learned potential (a NEP) cooled 6 melts of about 100 atoms (starting temperature 1200 K) at 0.7 K/ps, under 0.3 GPa, and another, PET-MAD, annealed them. VASP, in r²SCAN+rVV10 without spin, then relaxed each glass's atoms and volume at 0 K. The melts were cooled under a load, which was chosen to bring six trial glasses near their measured densities. So fast a quench leaves more disorder than a real glass has, and the composition may really crystallise or unmix.", "cell": "Number 3 of 6. One cell's values scatter about the glass's.", "atoms_in_the_cell": {"Ge": 29, "Sb": 18, "Se": 53}, "structure": {"method": "A learned potential's quench, last relaxed in r²SCAN+rVV10 by our DFT code.", "cubic_cell_side_angstrom": 14.17, "positions_angstrom": {"Ge": [[0.0, 4.03, 1.9], [5.19, 10.99, 0.87], [6.26, 6.81, 6.01], [5.66, 5.15, 4.01], [4.86, 4.05, 8.36], [8.17, 12.55, 0.53], [1.53, 11.73, 7.67], [5.46, 13.1, 12.06], [11.98, 8.66, 12.04], [7.42, 1.41, 2.86], [3.45, 4.03, 1.24], [0.9, 1.19, 0.25], [14.04, 8.7, 7.72], [4.19, 2.3, 12.9], [4.37, 9.93, 12.94], [8.17, 6.0, 8.89], [0.82, 8.39, 5.45], [9.93, 4.92, 0.31], [6.49, 14.16, 5.8], [13.77, 1.02, 5.17], [11.62, 2.38, 7.37], [9.27, 8.59, 6.68], [7.47, 11.96, 7.98], [6.92, 2.38, 6.26], [10.46, 5.48, 3.58], [6.53, 9.61, 8.5], [11.0, 8.67, 1.48], [13.13, 5.47, 8.49], [9.48, 2.51, 0.14]], "Sb": [[0.67, 4.75, 6.49], [1.64, 12.69, 5.18], [1.2, 3.7, 11.4], [11.77, 10.59, 4.48], [11.05, 13.12, 6.97], [4.09, 11.28, 4.54], [2.97, 7.67, 2.44], [11.16, 1.16, 1.7], [11.75, 13.29, 13.92], [0.55, 10.16, 13.84], [3.48, 8.51, 5.19], [5.11, 6.47, 13.4], [9.58, 6.23, 12.21], [11.84, 0.82, 11.53], [8.87, 8.42, 14.0], [3.01, 1.15, 8.54], [8.38, 13.74, 9.87], [1.77, 7.99, 9.46]], "Se": [[5.93, 8.48, 11.9], [0.11, 10.16, 3.94], [12.28, 3.2, 5.29], [1.51, 5.17, 0.27], [3.11, 10.05, 8.11], [11.96, 5.42, 1.51], [3.16, 5.27, 3.59], [5.46, 1.06, 11.1], [5.46, 7.64, 1.66], [13.42, 10.97, 7.97], [5.64, 13.35, 0.31], [11.35, 3.97, 9.09], [3.16, 11.07, 2.1], [11.94, 13.39, 4.52], [10.8, 8.03, 3.78], [14.11, 6.05, 10.61], [0.97, 2.79, 8.93], [9.01, 13.84, 2.63], [6.84, 9.18, 5.96], [13.97, 6.43, 4.62], [2.53, 8.46, 13.21], [10.19, 10.22, 12.69], [1.64, 13.3, 9.43], [5.69, 6.47, 8.42], [2.06, 0.99, 12.36], [5.27, 13.05, 7.5], [4.85, 3.51, 5.75], [13.18, 2.64, 0.03], [8.37, 2.96, 4.42], [3.53, 11.75, 11.69], [8.68, 6.13, 6.34], [2.53, 0.89, 5.99], [9.64, 1.11, 7.34], [14.16, 13.23, 0.77], [8.51, 5.8, 2.0], [3.74, 4.26, 11.3], [10.82, 12.88, 10.23], [5.45, 0.33, 3.65], [7.18, 5.13, 12.45], [13.79, 10.37, 11.46], [13.16, 0.53, 7.68], [7.3, 11.82, 11.37], [8.71, 8.58, 9.17], [7.29, 3.09, 8.46], [7.25, 10.71, 1.97], [8.23, 12.5, 5.7], [9.53, 1.93, 11.98], [11.99, 7.53, 8.04], [13.13, 8.09, 0.28], [11.14, 11.02, 1.99], [2.52, 6.2, 7.64], [7.14, 2.42, 0.74], [2.28, 1.87, 2.04]]}}, "density": {"method": "The volume that VASP's r²SCAN+rVV10 gave after the learned potential's quench.", "known_error": "It was about 4% under the measured density in 32 chalcogenide glasses and films.", "g_per_cm3": 4.95}, "thermal_conductivity": {"method": "Calculated by the harmonic theory of Allen and Feldman, in r²SCAN+rVV10 without spin, by our plane-wave PAW DFT code. That relaxed the cell's atoms again at its volume, to 0.003 eV/Å, and found its force constants by perturbation theory, at 300 eV and Γ. They were interpolated to 4×4×4 wavevectors, with the long-ranged forces of the Born charges. A mode's diffusivity sums its couplings to the others by the heat flux, and we gave that sum's delta function a Gaussian's standard deviation of 0.39 meV, which is four spacings of the lower half of the modes. The modes have Bose–Einstein statistics, and the structure is frozen at every temperature. Anharmonicity, the long free paths of sound waves, any electrons' heat and a film's interfaces are left out.", "known_error": "It usually reads low, and it failed its check on changes. For about 35 chalcogenide glasses and films at room temperature, it gave a median of about 0.75 of the measured value, and 0.6 to 1.15 for eight in ten. Most bulk selenides read about 0.7, as did Ge₂Sb₂Te₅, the best-measured film, while one laboratory's films and two Te-rich glasses mostly read high. It followed the changes among bulk Ge–Ga–Se glasses, but among like tellurides it did worse than assuming none. Other temperatures are unchecked, and many such glasses soften or crystallise below 600 K.", "at_300_k_w_per_m_k": 0.156, "along_x_y_and_z_at_300_k_w_per_m_k": [0.142, 0.192, 0.135], "by_temperature_w_per_m_k": {"100 K": 0.14, "150 K": 0.149, "200 K": 0.153, "250 K": 0.155, "300 K": 0.156, "400 K": 0.157, "500 K": 0.158, "600 K": 0.158}}, "dielectric_response": {"method": "Perturbation theory in r²SCAN+rVV10 by our DFT code, on one shifted k-point, with the ions' part from the harmonic modes at Γ. One soft mode can dominate that part in a cell.", "known_error": "These weren't checked against measurements, and defect levels in a quenched cell's gap can inflate them. In 99 chalcogenide cells the electronic constant was a median 6% above that of a method in VASP, and the static one 9%. In this cell, the program warned that the k-points may be too few for this response.", "electronic_dielectric_constant": 10.1, "static_dielectric_constant": 18.8, "mean_born_charges_e": {"Ge": 2.15, "Sb": 2.24, "Se": -1.94}}, "run_times": ["r²SCAN+rVV10 relaxation, perturbation theory with a field and Allen–Feldman sums in our DFT code (100 atoms): 909 s on 16 vCPUs (AMD EPYC)."]}